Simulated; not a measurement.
{"formula": "Np2H2SeS", "space_group": "P-3m1", "property": "magnetic ground state among collinear orders", "method": {"name": "r²SCAN", "program": "dft", "known_error": "On compounds of Ce, Yb and the actinides in our tests, it told rightly whether a magnet has a net moment or is an antiferromagnet in 29 of 41, and gave moments to 30 of 43 that have no magnetic order."}, "notes": ["The moments are spins alone, and a site's is that within a sphere whose radius is about 0.4 of its atom's shortest bond.", "The values with spin–orbit coupling rest on a further run, with no atom moved and the spins started along c. All the others leave it out. A small change in an actinide's spin doesn't show that the coupling matters little.", "A partly filled 5f shell has several states in r²SCAN, and a calculation can end in one that is up to 0.1 eV per atom above the lowest, with another gap and another ranking of the magnetic orders.", "The moments on neptunium are the spins alone, without the orbital moment, which opposes the spin and is usually as large or larger. The real moments on neptunium, and their order, may be quite different, or they may vanish.", "The fillings of the 5f orbitals in these states weren't compared, so some of the difference between them may not be a coupling of the spins.", "r²SCAN puts the filled 5f levels of neptunium too high and the empty ones too low, so the real gap may be much wider than r²SCAN's.", "The ground state's two gaps alone don't show whether spin–orbit coupling has inverted the bands.", "With spin–orbit coupling a gap in r²SCAN is usually too narrow, unless the bands are inverted, so it needn't be nearer the real one than the gap without."], "caution": "Some of these results are doubtful; see the notes after them.", "structure": {"cell": {"a": 3.946, "c": 7.704}, "sites": [["Np", "2d", "1/3", "2/3", 0.2616], ["H", "2d", "1/3", "2/3", 0.739], ["Se", "1a", 0, 0, 0], ["S", "1b", 0, 0, 0.5]], "relaxed_in": "r²SCAN", "starting_structure": "a calculated one from the Alexandria database"}, "values": {"magnetic_order": "antiferromagnetic", "kind_of_order_is_decided_in_this_method": true, "net_moment_μB_per_formula_unit": 0.0, "site_moments_μB": {"Np": [3.28, -3.28], "Se": [0.06, -0.06]}, "with_spin_orbit": {"sizes_of_spin_moments_μB": {"Np": 3.14}}, "without_it_on_the_same_k_points": {"sizes_of_spin_moments_μB": {"Np": 3.29}}, "list_of_orders": [{"order": "the ground state's order (spins opposed in none of the Np–Np pairs at 3.95 Å, all at 4.35 Å, none at 4.63 Å, all at 5.87 Å and none at 6.08 Å)", "energy_meV_per_magnetic_atom": -24}, {"order": "spins opposed in none of the Np–Np pairs at 3.95 Å, all at 4.35 Å, all at 4.63 Å, all at 5.87 Å and all at 6.08 Å", "energy_meV_per_magnetic_atom": -22}, {"order": "spins opposed in 2/3 of the Np–Np pairs at 3.95 Å, 1/3 at 4.35 Å, 1/3 at 4.63 Å, all at 5.87 Å and all at 6.08 Å", "energy_meV_per_magnetic_atom": -14.5}, {"order": "spins opposed in 2/3 of the Np–Np pairs at 3.95 Å, 1/3 at 4.35 Å, 2/3 at 4.63 Å, all at 5.87 Å and none at 6.08 Å", "energy_meV_per_magnetic_atom": -9.2}, {"order": "parallel spins", "energy_meV_per_magnetic_atom": 0}]}, "ground_state": {"method": "r²SCAN", "program": "dft", "energy_above_hull_meV_per_atom": 0}, "notes_on_the_results": {"notes": ["By their coarse meshes of k-points, the list's energies can be several meV off.", "Spins are parallel out to 3.95 Å, and opposed in all of the Np–Np pairs at 4.32 Å and in none at 4.63 Å. The spins form (001) layers 3.7 to 4.0 Å apart, two up and two down. The pairs that Se or S bridges at over 140° are Np–S–Np at 5.85 Å (180°), all opposed; and Np–Se–Np at 6.08 Å (180°), all parallel.", "This is the lowest state found from eight collinear starts. The list's distances and energies, per Np, are from rougher runs with fewer k-points, on the structure relaxed from parallel spins. With the two compared states relaxed and with the full k-points, this state lies 25 meV per Np below parallel spins. The list leaves out further states, from −2.7 up. In the list, the state at 0 is a metal."]}}